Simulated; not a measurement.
{"formula": "CaIrGaSn", "space_group": "C2/m", "property": "Mössbauer parameters", "of": {"nucleus": "193Ir"}, "method": {"name": "r²SCAN", "program": "dft", "known_error": "These runs use's own PAW data, which differ from the ground state's."}, "notes": ["Spin–orbit coupling is left out, which can move the gradients at and beside Ir and Sn. In our tests it moved some heavy elements' by next to nothing, and Bi's in Bi₂Se₃ by over half.", "The line was fitted to shifts from −2.26 to +0.26 mm/s, so one outside that range may be further off."], "structure": {"cell": {"a": 10.725, "b": 4.231, "c": 7.352, "beta": 90.58}, "sites": [["Ca", "4i", 0.0658, 0, 0.273], ["Ir", "4i", 0.2126, 0, 0.7395], ["Ga", "4i", 0.3377, 0, 0.4467], ["Sn", "4i", 0.3556, 0, 0.0498]], "relaxed_in": "r²SCAN", "starting_structure": "a calculated one from the Open Quantum Materials Database"}, "values": {"sites": {"Ir": {"isomer_shift_mm_per_s": 0.35, "quadrupole_splitting_mm_per_s": -1.34, "Vzz_1e21_V_per_m2": -8.07, "asymmetry": 0.7, "Vzz_axis": "along b"}}}, "ground_state": {"method": "r²SCAN", "program": "dft", "energy_above_hull_meV_per_atom": 17, "magnetic_order": "none"}, "notes_on_the_results": {"notes": ["The parameters are for atoms at rest. Velocities are for the γ ray of 73 keV. The splitting has the sign of eQVzz, for the ground level's tabulated quadrupole moment Q of +751 mb (Stone, IAEA, INDC(NDS)-0833, 2021).", "By Löwdin's projections in the DFT code, Ir's d orbitals hold 8.21 electrons, and dxy + dx²−y² − (dxz + dyz)/2 − dz² is −0.01, with z along the axis of Vzz. These counts move charge from anions to cations, so they compare only between sites with like neighbours, and to about 0.03 electron. A positive imbalance makes Vzz more positive, but uneven p orbitals, which aren't counted, often outweigh it.", "The isomer shift is against Ir metal, from the density at the nucleus by a straight line that is fitted to the measured shifts of 7 sites. So few sites make the known error itself unsure, and five of them are complex ions, which we calculated in salts of our own choice."]}, "run_times": {"this_property": ["r²SCAN single point with electric field gradients (8 atoms, 2,520 k-points): 57 s on 16 vCPUs (Intel Xeon).", "r²SCAN single point with electric field gradients on a coarser k-mesh as a check (8 atoms, 1,296 k-points): 69 s on 4 vCPUs (Intel Xeon).", "r²SCAN single point (8 atoms, 540 k-points): 17 s on 16 vCPUs (Intel Xeon).", "Together these used 24 vCPU-minutes."]}}